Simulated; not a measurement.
{"formula": "C4H18Cl6Hg3N2O2S2", "space_group": "P-1", "property": "effective masses", "method": {"name": "r²SCAN+rVV10 without spin–orbit coupling or phonons, as the bare bands' conductivity masses, averaged over each edge's carriers at 300 K", "program": "The DFT code and BoltzTraP2 26.3.1", "known_error": "We have no test on bands as narrow as its holes', whose masses depend strongly on the functional, and whose real carriers often hop as small polarons, while in our tests the electrons' masses of 12 semiconductors were 8% off HSE06's."}, "notes": ["A carrier's mass is the harmonic mean over directions.", "The distance to the next band is the least at one k-point, among the states within 0.1 eV of the edge.", "Coordinates of k are in the reciprocal axes of the conventional cell.", "The remaining notes are on the crystal's structure and ground state.", "The gap in r²SCAN+rVV10 is typically 20 to 30% too narrow, by our tests."], "structure": {"cell": {"a": 6.81, "b": 8.608, "c": 8.865, "alpha": 110.48, "beta": 102.06, "gamma": 99.38}, "sites": [["N", "2i", 0.1586, 0.6995, 0.462], ["H", "2i", -0.009, 0.6675, 0.1094], ["H", "2i", 0.0222, 0.668, 0.4928], ["H", "2i", 0.1305, 0.9387, 0.4697], ["H", "2i", 0.1701, 0.3378, 0.7591], ["H", "2i", 0.1865, 0.5883, 0.3883], ["H", "2i", 0.2714, 0.3005, 0.3974], ["H", "2i", 0.2871, 0.8487, 0.3459], ["H", "2i", 0.2822, 0.7547, 0.5704], ["H", "2i", 0.3453, 0.4162, 0.5861], ["Hg", "1a", 0, 0, 0], ["Hg", "2i", 0.5024, 0.2509, 0.0009], ["C", "2i", 0.045, 0.2563, 0.7778], ["C", "2i", 0.1431, 0.8206, 0.3773], ["O", "2i", 0.2314, 0.3844, 0.4843], ["S", "2i", 0.1571, 0.0879, 0.811], ["Cl", "2i", 0.1348, 0.6812, 0.849], ["Cl", "2i", 0.4098, 0.1058, 0.2443], ["Cl", "2i", 0.4135, 0.5477, 0.1905]], "relaxed_in": "r²SCAN+rVV10", "starting_structure": "a measured one from the Crystallography Open Database"}, "values": {"electron_mass_mₑ": 1.3, "electron_masses_by_direction_mₑ": {"at 25° from [110]": 0.92, "at 27° from [011]": 1.2, "at 13° from [101]": 2.5}, "electron_mass_within_layers_mₑ": 1.1, "electron_density_of_states_mass_mₑ": 1.4, "effective_density_of_conduction_states_at_300_K_per_cm3": 4e+19, "conduction_bottom_at": "Γ", "distance_to_the_next_conduction_band_eV": 0.6, "hole_mass_mₑ": 4.2, "hole_masses_by_direction_mₑ": {"at 4° from the normal to the bc plane": 2.3, "at 7° from [01−1]": 5.3, "at 9° from [011]": 12}, "hole_mass_within_layers_mₑ": 3.5, "hole_density_of_states_mass_mₑ": 6.4, "effective_density_of_valence_states_at_300_K_per_cm3": 4.1e+20, "valence_top_at": "zone-boundary point k = (0, 0, 0.5)", "distance_to_the_next_valence_band_eV": 0.01}, "ground_state": {"method": "r²SCAN+rVV10", "program": "dft", "energy_above_hull_meV_per_atom": 63, "magnetic_order": "none"}, "run_times": {"this_property": ["r²SCAN+rVV10 single point with band energies, 5 runs (37 atoms, 36 k-points): from 24 s to 41 s (both of those: bands at 320 k-points) on 16 vCPUs (AMD EPYC), summing to 2.6 min.", "BoltzTraP2, band interpolation and Boltzmann transport (37 atoms, 4 bands, 596 irreducible k-points): 6 s on 4 vCPUs (Intel Xeon).", "Together these used 43 vCPU-minutes."]}}